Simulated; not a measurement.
{"title": "A matched pair for the selective deposition of Mo: MoCl₅, with benzotriazole as the inhibitor, on W(110) and on Si₃N₄", "precursor": "MoCl₅ [molybdenum pentachloride]", "inhibitor": "benzotriazole", "co-reactant": "H₂ [hydrogen]", "series": ["Selective deposition: each precursor, after benzotriazole, on two surfaces. The first is bare W(110), and the second is amorphous Si₃N₄ with 4.3 NH₂ and 4.3 NH per nm²", "Selective deposition: MoCl₅ [molybdenum pentachloride], after each inhibitor, on two surfaces. The first is bare W(110), and the second is amorphous Si₃N₄ with 4.3 NH₂ and 4.3 NH per nm²"], "method": "Plane-wave PAW DFT, on periodic slabs. Learned potentials quenched any glass and proposed the poses and paths, and r²SCAN+rVV10 refined the lowest, so it gives the structures, bond lengths and charges. The other functionals' energies are single points on those structures, with hybrids only where the slab has a gap. A lower pose or path may exist, and only a few sorts of first reaction were searched. On a layer those were up to three sorts at what is left of the surface, and one attack on the inhibitor.", "known_errors": "Such calculations failed our test of whether they predict a measured selectivity. A kinetic rule, which we fixed beforehand, turned their energies into a call of growth on one surface, on the other, or with no selectivity. It was right for 22 of 50 published cases (44%), where always saying “no selectivity” is right for 25. Of the 25 selective cases it got 6 and had 3 backwards, and it called 9 of the other 25 selective. Where all the functionals agreed it was right for 19 of 38. On 24 further cases it got 11, as does that same guess. This tests the slabs, the energies and that rule together, and says nothing of any one energy's accuracy. The simpler comparisons of rates that are given here weren't tested themselves, and neither they nor the methods' agreement should be read as a forecast of whether or where a film grows. Each surface is one small, ideal patch, which is taken to stay as it is. A rate is that of the most reactive site that was found, however scarce, so a face with few such sites can seem as reactive as one with many. Steps, grain boundaries, dirt, later reactions, the precursor's decomposition in the gas and the growth of nuclei are left out, so a ratio of first steps' rates isn't a film's selectivity. This method's transition states missed our check against measurements: r²SCAN+rVV10 put 18 of 19, mostly of small molecules on silicon and metals, lower against the gas than experiments do, and was off by 0.38 eV on average (76% of their mean size, or 3.7 decades in a rate at 250 °C), and rev-vdW-DF2 by 0.30 eV (59%). A second check judged r²SCAN+rVV10's mean errors by pass marks that we fixed beforehand. Its measurements are mostly of small molecules, and its desorptions mostly of weakly bound ones, near 200 K. The 55 free-energy barriers to desorption from metals were 22% off, mostly too high, which passes, but is no better than guessing one value for all (rev-vdW-DF2 was 30% off, mostly too low, and misses). Without Au and Ag r²SCAN+rVV10's error is 32%, which would miss. The 31 on bare oxides and graphite were 18% off, which passes (rev-vdW-DF2 was 29% off, and misses). The 20 prefactors of desorption were 1.5 decades off, mostly too high, which only just passes, but is no better than guessing one value for all. The 16 free-energy barriers to a first reaction on metals were 26% off, mostly too low, which misses (rev-vdW-DF2 was 26% off, mostly too low, and misses). The 14 free-energy barriers to a layer's decomposition on metals were 51% off, mostly too high, which misses, and is no better than guessing one value for all (rev-vdW-DF2 was 50% off, and misses). The worst was four times too high, in a perfect layer that left its fragments no free site, and 3 more layers gave no value. The 10 chances that a precursor reacts at a collision were 4.2 decades off, too high in 8, which misses, and is no better than guessing one value for all (rev-vdW-DF2 was 4.0 decades off, too high in 8, and misses). About half of those references are our estimates from the dose that saturates a face, whereas the calculation is for its best site. The 12 chances that H₂ or CH₄ reacts at a collision with a metal were 1.6 decades off, too high in 12, which passes (rev-vdW-DF2 was 1.0 decades off, too high in 10, and passes). The 43 full layers' densities were 27% off, which misses. On metals the outcome was right for 42 of 43 molecules that react on heating, and 18 of 27 that leave whole, which misses. Another 5 of its slowest cases hadn't ended. No rate was checked for a precursor of Mo, Ru or Hf, on a native oxide, or for any precursor on a layer. The Si₃N₄ slab isn't in its lowest form. The values here count from the slab as it was prepared, unless they say otherwise.", "definitions": "Energies are electronic ones, in eV, with no zero-point term. A binding energy, a top and a reaction energy count from the surface and the molecule apart, and are negative where they lie lower. A reaction's top is its highest saddle, or what stands in for one, and its products may lie higher still. Its barrier is that top above the whole molecule's bound state, as it's given. No barrier was searched between that state and the gas or a path's start, so the desorption barrier is taken as the binding's size. A reaction's values are those of the site where its path was followed, and its product may lie lower at another. A table of the fastest reaction's rates takes each method's own fastest at each temperature. But on a layer each reaction's way in from the gas was followed too, and gives the top where it's the harder step. A layer's loss counts from the intact layer, with any co-reactant apart. It's that of one of the better-held molecules, so a weaker one may go sooner, and the last ones later. A method that has no value for it is given r²SCAN+rVV10's in the fates. Those and the uptakes are a freshly dosed layer's, before any co-reactant. A star marks what is bound to the surface, and ·H a molecule or ligand that has taken up a hydrogen.", "rates": {"about": "Rates are by transition-state theory, from each named method's energies on r²SCAN+rVV10's structures, with a value for each temperature. The spread is the range of the methods' logarithms. rev-vdW-DF2 and optB88-vdW are close kin, so their agreement shows little. Gases are ideal, with their translation, rigid rotation, symmetry number and spin. Calculated vibrations are r²SCAN+rVV10's harmonic ones, of the whole molecule and of the surface's light atoms that it engages. A small imaginary one counts as real, and any under 50 cm⁻¹ is raised to that. Vibrations from the clean face are r²SCAN+rVV10's harmonic ones for the same sort of state without the inhibitor, so they leave out any entropy that crowding takes. Estimated vibrations come from a rule of ours, which turns a gas's rigid motions into soft vibrations and is fitted to calculated ones, so their prefactors are only typical ones. On 919 calculated states, most of them outside that fit, it misses the free energy's thermal part by 12% on average (about 13-fold in a rate at 280 °C), and by far more with bulky ligands, so it's shifted to match a like calculated state where there is one. Every site is taken to cover 0.2 nm², to match the calculated one, to ignore its neighbours and to trap each molecule that strikes it while it's empty. Desorption follows from that by detailed balance. “At once” marks a constant over kT/h, about 10¹³ s⁻¹, where this theory fails and no spread is given. A reaction's rate is how fast an unreacted site is converted for good, if that were its only reaction. A product can fall back until its by-product leaves, or until a further step uses it up, which is assumed to take a second. Only the time that a site spends unreacted is counted, so a rate can exceed that step's. A reaction with no barrier, whose product lies below the bound molecule, is taken straight from the gas, with no wait as that molecule, so its rate is an upper limit. A layer's group that leaves as a molecule counts as lost only once it's in the gas. An H atom that splits off an arriving molecule on a metal is assumed not to return. The rate includes the wait for a molecule, so it can't exceed the collisions, and methods that all reach that limit may still differ on the barrier. Tunnelling, other conformers and a weakly bound molecule's free gliding are left out, so the spread isn't the whole error. These are single steps on an ideal face, and not rates of growth.", "celsius": [250, 400, 550], "pressures_Pa": {"inhibitor": 100, "co-reactant": 100}}, "surfaces": {"W(110)": {"is": "bare W(110)", "work_function_eV": {"r²SCAN+rVV10": 4.99}}, "Si₃N₄": {"is": "amorphous Si₃N₄ with 4.3 NH₂ and 4.3 NH per nm²", "note": "This is one patch of 1.2 nm² of one glass, whose sites differ from each other and from other patches'. Its top has tetrahedra that share an edge, which may be unusually reactive.", "slab's_band_edges_from_the_vacuum_eV": {"r²SCAN+rVV10": {"highest_filled": -4.53, "lowest_empty": -0.76}, "HSE06-D3(BJ)": {"highest_filled": -5.15, "lowest_empty": -0.75}}}}, "precursor_on_the_clean_surfaces": {"W(110)": {"doubts": ["Some of these results are doubtful; see the notes after them."], "whole_molecule": {"held_by": "4 bonds between its Mo and the face's W and 6 bonds between its Cl and the face's W", "shortest_distances_Å": {"its Mo to the face's W": 2.74, "its Cl to the face's W": 2.42}, "its_most_stretched_bond": "Mo–Cl, by 18%", "bader_charge_of_the_bound_molecule_e": -1.73, "binding_energy_eV": {"r²SCAN+rVV10": -6.79, "rev-vdW-DF2": -6.19, "optB88-vdW": -6.05, "spread": "0.74 eV (11%)"}, "vibrations": "calculated", "desorption": {"log10_prefactor_per_second_at_400_C": 18.0, "log10_rate_constant_per_second": {"r²SCAN+rVV10": [-46.1, -31.8, -22.7], "rev-vdW-DF2": [-40.3, -27.3, -19.1], "optB88-vdW": [-39.0, -26.3, -18.2], "spread": [7.1, 5.5, 4.5]}}}, "fastest_reaction_by_r²SCAN+rVV10_at_400_C": {"equation": "MoCl₅ → MoCl₄* + Cl*", "doubts": ["Some of these results are doubtful; see the notes after them."], "sort": "scission of its Mo–Cl bond", "lengths_at_its_top_Å": {"Mo–Cl, parting": 2.69}, "bader_charge_of_the_gas's_atoms_at_its_end_e": -1.92, "vibrations": "calculated", "log10_prefactor_per_second_at_400_C": 12.5, "notes_on_the_results": {"doubts": ["By r²SCAN+rVV10 at 400 °C its product mostly falls back, so its rate rests on the assumed further step, and would be higher if that is quicker, as when its parts move apart on the metal or one of them desorbs."]}}, "notes_on_the_results": {"doubts": ["The search for poses also met a reacted state (MoCl₅ → MoCl₃* + Cl* + Cl*) at about -7.4 eV in r²SCAN+rVV10, below the bound molecule and every product on the surface that is given. No path to it is given, so the molecule may be held more firmly than these values and rates suggest."]}}, "Si₃N₄": {"doubts": ["Some of these results are doubtful; see the notes after them."], "whole_molecule": {"held_by": "1 bond between its Mo and the face's N and 2 hydrogen bonds between its Cl and the face's H", "shortest_distances_Å": {"its Mo to the face's N": 1.88, "its Cl to the face's H": 2.08}, "its_most_stretched_bond": "Mo–Cl, by 10%", "bader_charge_of_the_bound_molecule_e": -0.68, "binding_energy_eV": {"r²SCAN+rVV10": -2.49, "rev-vdW-DF2": -2.27, "optB88-vdW": -2.47, "HSE06-D3(BJ)": -2.83, "spread": "0.56 eV (22%)"}, "vibrations": "calculated", "desorption": {"log10_prefactor_per_second_at_400_C": 18.3, "log10_rate_constant_per_second": {"r²SCAN+rVV10": [-4.3, 0.8, 3.9], "rev-vdW-DF2": [-2.2, 2.4, 5.2], "optB88-vdW": [-4.1, 0.9, 4.1], "HSE06-D3(BJ)": [-7.5, -1.8]}}}, "fastest_reaction_by_r²SCAN+rVV10_at_400_C": {"equation": "N–H* + MoCl₅ → N–MoCl₄* + HCl", "sort": "exchange of its Cl with the face's N–H", "lengths_at_its_top_Å": {"N–H, parting": 3.25, "Mo–Cl, parting": 3.53, "Mo–N, forming": 1.92}, "vibrations": "calculated", "log10_prefactor_per_second_at_400_C": 12.4, "notes_on_the_results": {"doubts": ["At its path's end the HCl has given its proton to another atom, so its desorption energy includes its forming again."]}}, "other_reactions": [{"equation": "MoCl₅ → MoCl₅*, with new covalent bonds", "notes_on_the_results": {"doubts": ["At 400 °C its product mostly falls back."]}}], "notes_on_the_results": {"doubts": ["One of the face's protons moved to, or well towards, another atom under the bound molecule. The binding includes that, and no barrier to it was searched for."]}}}, "inhibitor_on_the_clean_surfaces": {"W(110)": {"whole_molecule": {"held_by": "8 bonds between its C and the face's W and 4 bonds between its N and the face's W", "shortest_distances_Å": {"its C to the face's W": 2.2, "its N to the face's W": 2.17}, "its_most_stretched_bond": "N–N, by 13%", "bader_charge_of_the_bound_molecule_e": -1.95, "binding_energy_eV": {"r²SCAN+rVV10": -4.29, "rev-vdW-DF2": -3.74, "optB88-vdW": -3.42, "spread": "0.87 eV (20%)"}, "vibrations": "calculated", "desorption": {"log10_prefactor_per_second_at_400_C": 19.4, "log10_rate_constant_per_second": {"r²SCAN+rVV10": [-22.1, -12.8, -7.0], "rev-vdW-DF2": [-16.8, -8.7, -3.6], "optB88-vdW": [-13.7, -6.3]}}}, "fastest_reaction_by_r²SCAN+rVV10_at_400_C": {"equation": "benzotriazole → C₆H₄N₃* + H*, by C–H scission", "doubts": ["Some of these results are doubtful; see the notes after them."], "sort": "scission of one of its C–H bonds", "lengths_at_its_top_Å": {"C–H, parting": 1.57}, "bader_charge_of_the_gas's_atoms_at_its_end_e": -2.62, "vibrations": "calculated and estimated", "log10_prefactor_per_second_at_400_C": 13.3, "notes_on_the_results": {"doubts": ["By r²SCAN+rVV10 at 400 °C its H could return within a second, so its rate holds only if that H is carried off."]}}, "other_reactions": [{"equation": "benzotriazole → C₆H₅N₃*, with its ring open"}]}, "Si₃N₄": {"whole_molecule": {"held_by": "1 hydrogen bond between its H and the face's N and 1 hydrogen bond between its N and the face's H", "shortest_distances_Å": {"its H to the face's N": 1.96, "its N to the face's H": 2.17}, "bader_charge_of_the_bound_molecule_e": -0.03, "binding_energy_eV": {"r²SCAN+rVV10": -1.09, "rev-vdW-DF2": -1.03, "optB88-vdW": -1.2, "HSE06-D3(BJ)": -1.16, "ωB97M-V": -1.14, "spread": "0.17 eV (16%)"}, "vibrations": "calculated", "desorption": {"log10_prefactor_per_second_at_400_C": 16.9, "log10_rate_constant_per_second": {"r²SCAN+rVV10": [7.7, 9.8, 11.1], "rev-vdW-DF2": [8.2, 10.2, 11.4], "optB88-vdW": [6.7, 9.0, 10.4], "HSE06-D3(BJ)": [7.0, 9.2, 10.6], "ωB97M-V": [7.2, 9.4, 10.7], "spread": [1.2, 1.0]}}}, "fastest_reaction_by_r²SCAN+rVV10_at_400_C": {"equation": "NH₂* + benzotriazole → C₆H₄N₃* + NH₃", "doubts": ["Some of these results are doubtful; see the notes after them."], "sort": "condensation of its N–H with the face's N–H group", "lengths_at_its_top_Å": {"N–H, parting": 2.52, "H–N, forming": 1.01, "Si–N, forming": 1.85}, "desorption_barrier_of_the_by_product_eV": {"r²SCAN+rVV10": 0.53, "rev-vdW-DF2": 0.49, "optB88-vdW": 0.54, "HSE06-D3(BJ)": 0.54, "ωB97M-V": 0.52, "spread": "0.05 eV (9%)"}, "vibrations": "calculated", "log10_prefactor_per_second_at_400_C": 12.9, "notes_on_the_results": {"doubts": ["Its saddle is very loose, or another motion's."]}}, "other_reactions": [{"equation": "benzotriazole → C₆H₄N₃* + H*, by N–H scission, opening one of the face's Si–N bonds", "notes_on_the_results": {"doubts": ["At 400 °C its product mostly falls back."]}}]}}, "inhibitor_layers": {"W(110)": {"form": "a layer of C₆H₅N₃ from benzotriazole, held by N–W and C–W bonds (benzotriazole → C₆H₅N₃*)", "molecules_in_the_cell": 3, "molecules_per_nm2": 2.0, "height_Å": 3.4, "bonds_to_the_face": {"C–W": {"for_each_molecule": 7.0, "mean_Å": 2.44}, "N–W": {"for_each_molecule": 6.0, "mean_Å": 2.15}}, "share_of_the_face_hidden_from_above": 0.83, "widest_opening_from_above_Å": 2.2, "widest_opening_with_one_missing_Å": 6.3, "energy_of_adding_the_first_eV": {"r²SCAN+rVV10": -6.11, "rev-vdW-DF2": -5.5, "optB88-vdW": -5.25, "spread": "0.86 eV (14%)"}}, "Si₃N₄": {"form": "a layer of C₆H₄N₃ from benzotriazole, held by N–Si bonds, in place of some of the face's NH₂ (benzotriazole + NH₂* → C₆H₄N₃* + NH₃)", "molecules_in_the_cell": 4, "molecules_per_nm2": 3.4, "height_Å": 5.2, "bonds_to_the_face": {"N–Si": {"for_each_molecule": 1.0, "mean_Å": 1.82}}, "hydrogen_bonds": {"the face's N–H to its N": {"for_each_molecule": 1.0, "mean_Å": 2.01}}, "share_of_the_face_hidden_from_above": 0.81, "widest_opening_from_above_Å": 2.6, "widest_opening_with_one_missing_Å": 3.7, "face's_protons_left_in_the_cell": {"N–H": 7}, "energy_of_adding_the_first_eV": {"r²SCAN+rVV10": -0.5, "rev-vdW-DF2": -0.49, "optB88-vdW": -0.61, "HSE06-D3(BJ)": -0.56, "ωB97M-V": -0.54, "spread": "0.12 eV (24%)"}, "loss_by_heat": {"equation": "C₆H₄N₃* + H* → benzotriazole", "doubts": ["Some of these results are doubtful; see the notes after them."], "reaction_energy_with_the_by_product_in_the_gas_eV": {"r²SCAN+rVV10": 3.75, "rev-vdW-DF2": 3.48, "optB88-vdW": 3.74, "HSE06-D3(BJ)": 3.89, "ωB97M-V": 3.9, "spread": "0.42 eV (11%)"}, "vibrations": "calculated", "log10_rate_per_molecule_per_second": {"r²SCAN+rVV10": [-19.4, -11.4, -6.5], "rev-vdW-DF2": [-16.5, -9.4, -5.1], "optB88-vdW": [-19.0, -11.0], "HSE06-D3(BJ)": [-21.1, -12.7, -7.5], "ωB97M-V": [-21.4, -12.8, -7.6]}, "notes_on_the_results": {"doubts": ["Its path passes through a minimum at -0.18 eV in r²SCAN+rVV10, and its rate includes the wait there, with another state's vibrations standing in for that minimum's.", "Its saddle is very loose, or another motion's.", "The layer is crowded, in that its weakest molecule gains 0.5 eV less than a lone one in r²SCAN+rVV10. Any one molecule's loss can relieve that, so a fast loss may only thin the layer."]}}, "loss_by_H₂": {"equation": "C₆H₄N₃* + H₂ → benzotriazole + H*", "doubts": ["Some of these results are doubtful; see the notes after them."], "reaction_energy_with_the_by_product_in_the_gas_eV": {"r²SCAN+rVV10": 1.2, "rev-vdW-DF2": 1.09, "optB88-vdW": 1.36, "HSE06-D3(BJ)": 1.19, "ωB97M-V": 1.32, "spread": "0.27 eV (22%)"}, "vibrations": "calculated", "log10_rate_per_molecule_per_second": {"r²SCAN+rVV10": [-18.9, -14.0, -10.8], "rev-vdW-DF2": [-18.5, -13.7, -10.6], "optB88-vdW": [-19.2, -14.2, -11.0], "HSE06-D3(BJ)": [-18.5, -13.7, -10.6], "ωB97M-V": [-20.7, -15.4, -12.0], "spread": [2.2, 1.7]}, "notes_on_the_results": {"doubts": ["The layer is crowded, in that its weakest molecule gains 0.5 eV less than a lone one in r²SCAN+rVV10. Any one molecule's loss can relieve that, so a fast loss may only thin the layer."]}}}}, "precursor_on_a_full_layer": {"W(110)": {"cell": "1.48 nm², with 126 atoms in the slab and its layer, 2×2 k-points and a cutoff of 510 eV", "not_searched": ["No further reaction was searched, since in the learned potential the precursor reacts freely with the face itself."], "whole_molecule": {"held_by": "bonding of its Mo to an inhibitor's N, bonding of its Cl to the face's W and hydrogen bonding of its Cl to an inhibitor's H", "shortest_distances_Å": {"its Cl to an inhibitor's H": 2.19, "its Cl to the face's W": 2.6, "its Mo to an inhibitor's N": 2.3}, "height_of_its_Mo_above_the_undisturbed_layer's_highest_heavy_atom_Å": 0.3, "bader_charge_of_the_bound_molecule_e": -0.95, "binding_energy_eV": {"r²SCAN+rVV10": -2.26, "rev-vdW-DF2": -1.77, "optB88-vdW": -1.96, "spread": "0.49 eV (22%)"}, "vibrations": "estimated", "desorption": {"log10_prefactor_per_second_at_400_C": 18.7, "log10_rate_constant_per_second": {"r²SCAN+rVV10": [-2.3, 2.4, 5.3], "rev-vdW-DF2": [2.4, 6.0, 8.3], "optB88-vdW": [0.5, 4.6, 7.1], "spread": [4.7, 3.6, 3.0]}}}, "fastest_reaction_by_r²SCAN+rVV10_at_400_C": {"equation": "MoCl₅ → MoCl₄* + Cl*", "doubts": ["Some of these results are doubtful; see the notes after them."], "sort": "scission of its Mo–Cl bond", "lengths_at_its_top_Å": {"Mo–Cl, parting": 3.02}, "reaction_energy_eV": {"r²SCAN+rVV10": -5.02, "rev-vdW-DF2": -4.65, "optB88-vdW": -5.05, "spread": "0.40 eV (8%)"}, "vibrations": "from the clean face and estimated", "notes_on_the_results": {"doubts": ["Its saddle wasn't followed down to the reactants and the products.", "The search moved inhibitors by up to 3.4 Å across the face, and the energies include that. No barrier to those moves was calculated, so the layer may block more than this shows."]}}, "other_reactions": [{"equation": "MoCl₅ → its products* (Mo–Cl parted)", "doubts": ["Some of these results are doubtful; see the notes after them."], "r²SCAN+rVV10": {"reaction_energy_eV": -2.66}, "notes_on_the_results": {"doubts": ["No barrier was found.", "That nothing hinders its way from the gas is the learned potential's finding alone."]}}]}, "Si₃N₄": {"not_searched": ["The clean face's reaction MoCl₅ → MoCl₅*, with new covalent bonds wasn't searched here."], "whole_molecule": {"held_by": "no bond or hydrogen bond, going by distances", "shortest_distances_Å": {"its Cl to an inhibitor's H": 2.8}, "height_of_its_Mo_above_the_undisturbed_layer's_highest_heavy_atom_Å": 0.8, "bader_charge_of_the_bound_molecule_e": -0.18, "binding_energy_eV": {"r²SCAN+rVV10": -0.72, "rev-vdW-DF2": -0.65, "optB88-vdW": -0.92, "HSE06-D3(BJ)": -0.83, "spread": "0.27 eV (38%)"}, "vibrations": "estimated", "desorption": {"log10_prefactor_per_second_at_400_C": 16.5, "log10_rate_constant_per_second": {"r²SCAN+rVV10": [11.0, 12.3, 13.0], "rev-vdW-DF2": [11.7, 12.8, "at once"], "optB88-vdW": [9.0, 10.7, 11.8], "HSE06-D3(BJ)": [9.9, 11.4, 12.3], "spread": [2.7, 2.1, null]}}}, "other_reactions": [{"equation": "N–H* + MoCl₅ → N–MoCl₄* + HCl", "doubts": ["Some of these results are doubtful; see the notes after them."], "r²SCAN+rVV10": {"reaction_energy_with_the_by_product_in_the_gas_eV": 0.81}, "notes_on_the_results": {"doubts": ["Its saddle wasn't followed down to the reactants and the products.", "At its path's end the by-product is still bonded to a five-fold atom, so that is only an intermediate, and a higher saddle may follow.", "Other bonds changed too, or an inhibitor was pushed up, and the energies include that."]}}]}}, "precursor_on_a_layer_with_one_molecule_missing": {"W(110)": {"cell": "1.48 nm², with 112 atoms in the slab and its layer, 2×2 k-points and a cutoff of 510 eV", "not_searched": ["No further reaction was searched, since in the learned potential the precursor reacts freely with the face itself."], "whole_molecule": {"held_by": "bonding of its Mo to the face's W and bonding of its Cl to the face's W", "shortest_distances_Å": {"its Mo to the face's W": 2.66, "its Cl to the face's W": 2.44}, "height_of_its_Mo_above_the_undisturbed_layer's_highest_heavy_atom_Å": 0.0, "bader_charge_of_the_bound_molecule_e": -1.79, "binding_energy_eV": {"r²SCAN+rVV10": -6.76, "rev-vdW-DF2": -6.2, "optB88-vdW": -6.13, "spread": "0.63 eV (9%)"}, "vibrations": "estimated", "desorption": {"log10_prefactor_per_second_at_400_C": 18.7, "log10_rate_constant_per_second": {"r²SCAN+rVV10": [-45.7, -31.4, -22.3], "rev-vdW-DF2": [-40.3, -27.1, -18.8], "optB88-vdW": [-39.7, -26.7, -18.4], "spread": [6.0, 4.7, 3.9]}}}, "fastest_reaction_by_r²SCAN+rVV10_at_400_C": {"equation": "MoCl₅ → its products* (Mo–Cl parted)", "doubts": ["Some of these results are doubtful; see the notes after them."], "sort": "the reaction of a pose as DFT relaxed it", "reaction_energy_eV": {"r²SCAN+rVV10": -6.72, "rev-vdW-DF2": -6.2, "optB88-vdW": -6.07, "spread": "0.65 eV (10%)"}, "vibrations": "estimated", "notes_on_the_results": {"doubts": ["No barrier was found on the path to its product. By r²SCAN+rVV10 at 400 °C its product mostly falls back, so its rate rests on the assumed further step, and would be higher if that is quicker.", "That nothing hinders its way from the gas is the learned potential's finding alone."]}}, "other_reactions": [{"equation": "MoCl₅ → MoCl₄* + Cl*", "r²SCAN+rVV10": {"reaction_energy_eV": -6.62}, "notes_on_the_results": {"doubts": ["At 400 °C its product mostly falls back."]}}]}, "Si₃N₄": {"doubts": ["Some of these results are doubtful; see the notes after them."], "not_searched": ["The clean face's reaction MoCl₅ → MoCl₅*, with new covalent bonds wasn't searched here."], "whole_molecule": {"held_by": "bonding of its Mo to the face's N and hydrogen bonding of its Cl to the face's H", "shortest_distances_Å": {"its Cl to the face's H": 2.39, "its Mo to the face's N": 2.32}, "height_of_its_Mo_above_the_undisturbed_layer's_highest_heavy_atom_Å": -2.9, "bader_charge_of_the_bound_molecule_e": -0.24, "binding_energy_eV": {"r²SCAN+rVV10": -1.24, "rev-vdW-DF2": -1.07, "optB88-vdW": -1.44, "HSE06-D3(BJ)": -1.43, "spread": "0.37 eV (30%)"}, "vibrations": "estimated", "desorption": {"log10_prefactor_per_second_at_400_C": 19.1, "log10_rate_constant_per_second": {"r²SCAN+rVV10": [7.5, 10.1, 11.7], "rev-vdW-DF2": [9.2, 11.4, 12.8], "optB88-vdW": [5.7, 8.7, 10.6], "HSE06-D3(BJ)": [5.7, 8.7, 10.6], "spread": [3.5, 2.7, 2.2]}}}, "other_reactions": [{"equation": "[C₆H₄N₃]* + MoCl₅ → Cl* + [C₆H₄N₃]MoCl₄, where the inhibitor's group is in square brackets", "r²SCAN+rVV10": {"reaction_energy_with_the_by_product_in_the_gas_eV": 0.26}}], "notes_on_the_results": {"doubts": ["D3's coefficients for Mo switch near these structures, by a step of about 0.09 eV for each such atom, so HSE06-D3(BJ)'s values are less sure."]}}}, "comparison": {"about": "These are calculated steps on ideal slabs, and no forecast of whether or where a film grows, even where the methods agree. A rule that we built on such steps called 22 of 50 published cases of selective deposition rightly (44%), where always saying “no selectivity” gets 25. What follows comes from the same states as the rates above. The precursor's uptake is how often an empty site gains it for at least a second. Where the bound molecule stays that long, every collision is assumed to count, less any that a calculated saddle before that state turns back. Otherwise it's the collisions times the chance of its likeliest reaction that leaves its central atom there. It has a range where a product can fall back or carry that atom off, or where the whole molecule, if it ignored its neighbours, would fill most sites but leaves within a second, as the further step that uses that state up takes a second or no time. Where r²SCAN+rVV10 has a by-product leave within that second, its calculated exit is the further step, and gives no range. By our own criterion the inhibitor stays where a lone molecule takes the layer's form within 100 s at 100 Pa, and then can't return to the gas within a second. A form that loses an H to a metal, or an acidic one to a bare metallic nitride's N or a metal's adsorbed O (whose hop to the metal is assumed), stays instead unless it's over 0.2 eV uphill in free energy, with that H adsorbed or gone as H₂ at 0.1 Pa, and always where we lack the H's energy. The layer is then taken to be complete, unless heat removes one of its molecules, or takes one over the top of a scission on a metal (other than a β hydrogen's), within a second, which may only thin it, and the precursor then has no rate. Nor has it where a form that wouldn't last crosses such a top, or loses one of two fragments other than H, sooner than it returns to the gas. Otherwise, where no form stays the surface is taken to be clean, though a few molecules may still break there, and where only another form does, whose layer wasn't calculated, the precursor has no rate. A layer is full by our own cut-off on what a further molecule gains, and a missing molecule's site is as it was before the inhibitor came. Further bonds, cross-links and reactions of a molecule's leftover ligands are left out, and only a few sorts of loss were searched. A form that has given off a by-product is assumed not to return, though on a hydroxylated oxide it might, by taking a neighbouring OH's proton.", "the_inhibitor's_fate": {"W(110)": {"note": "These leave out its decomposition, which has no calculated rate.", "r²SCAN+rVV10": ["stays unless it decomposes", "stays unless it decomposes", "stays unless it decomposes"], "rev-vdW-DF2": ["stays unless it decomposes", "stays unless it decomposes", "stays unless it decomposes"], "optB88-vdW": ["stays unless it decomposes", "stays unless it decomposes", "stays unless it decomposes"]}, "Si₃N₄": {"r²SCAN+rVV10": ["stays", "stays", "stays"], "rev-vdW-DF2": ["stays", "stays", "stays"], "optB88-vdW": ["stays", "stays", "stays"], "HSE06-D3(BJ)": ["stays", "stays", "stays"], "ωB97M-V": ["stays", "stays", "stays"]}}, "log10_of_the_precursor's_uptake_on_W(110)_over_that_on_Si₃N₄": {"without the inhibitor": {"r²SCAN+rVV10": [0.0, 0.1, 0.5], "rev-vdW-DF2": [0.0, 0.5, "0.4 to 1.4"], "optB88-vdW": [0.0, 0.0]}}, "at_400_C": {"the inhibitor": "By r²SCAN+rVV10, on W(110) the inhibitor stays unless it decomposes, and on Si₃N₄ it stays. On W(110) one more molecule would still lower the free energy, by about 0.9 eV, so a real layer is probably denser, and may block better. On W(110) no rate is given for the layer's loss by heat or H₂.", "without the inhibitor": "By r²SCAN+rVV10, on W(110) the precursor binds by 6.8 eV and stays, and is assumed to be taken up at every collision, which is an upper limit, as any barrier on its way in is left out. On Si₃N₄ the precursor is taken up by reacting (N–H* + MoCl₅ → N–MoCl₄* + HCl), at about 10^4 s⁻¹. On Si₃N₄ that uptake is an empty site's, but most sites hold the whole molecule, and so react at about 10^2 s⁻¹. Its calculated uptake is within tenfold on the two by all 3 methods. It's over 1 s⁻¹ on both by all 3 methods."}}, "run_times": {"about": "Measured hours of all the calculations that this pair draws on, most of which other records share. A card is a GPU.", "programs": ["dft", "dft", "PET-MAD-S 1.6.0", "simple-dftd3 1.7"], "r²SCAN+rVV10": {"core_hours": 808.14}, "rev-vdW-DF2": {"core_hours": 81.34}, "optB88-vdW": {"core_hours": 82.92}, "HSE06-D3(BJ)": {"core_hours": 3.54, "card_hours": 0.27}, "ωB97M-V": {"core_hours": 7.4, "card_hours": 0.21}, "searches, and other runs": {"core_hours": 448.05, "card_hours": 0.28}}}